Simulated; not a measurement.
{"formula": "Ta2RuB2", "space_group": "P4/mbm", "property": "Mössbauer parameters", "of": {"nucleus": "99Ru"}, "method": {"name": "r²SCAN", "program": "dft", "known_error": "In our tests its isomer shifts missed 11 measured ones by 0.06 mm/s on average, of a range of 1.9."}, "notes": ["The parameters are for atoms at rest. Velocities are for the γ ray of 89.4 keV. The coupling is eQVzz, for the excited level's tabulated quadrupole moment Q of +231 mb (Stone, IAEA, INDC(NDS)-0833, 2021).", "The isomer shift is against Ru metal, from the density at the nucleus by a straight line that is fitted to the measured shifts of 11 sites. Four of those are complex ions, which we calculated in salts of our own choice. We haven't compared this nucleus's calculated couplings with measured ones.", "Spin–orbit coupling is left out, which can move the gradients at and beside Ta. In our tests it moved some heavy elements' by next to nothing, and Bi's in Bi₂Se₃ by over half."], "caution": "The crystal's structure or ground state is in some doubt; see the notes after the results.", "structure": {"cell": {"a": 5.833, "c": 3.459}, "sites": [["Ta", "4g", 0.1763, 0.6763, 0], ["Ru", "2b", 0, 0, 0.5], ["B", "4h", 0.3852, 0.8852, 0.5]], "relaxed_in": "r²SCAN", "starting_structure": "a calculated one from the Open Quantum Materials Database"}, "values": {"sites": {"Ru": {"isomer_shift_mm_per_s": -0.03, "quadrupole_coupling_mm_per_s": -0.15, "Vzz_1e21_V_per_m2": -1.88, "asymmetry": 0, "Vzz_axis": "along c"}}}, "ground_state": {"method": "r²SCAN", "program": "dft", "energy_above_hull_meV_per_atom": 38, "magnetic_order": "none"}, "notes_on_the_results": {"notes": ["By Löwdin's projections, Ru's d orbitals hold 7.17 electrons, and dxy + dx²−y² − (dxz + dyz)/2 − dz² is −0.24, with z along the axis of Vzz. These counts move charge from anions to cations, so they compare only between sites with like neighbours, and to about 0.03 electron. A positive imbalance makes Vzz more positive, but uneven p orbitals, which aren't counted, often outweigh it.", "The remaining notes are on the crystal's structure and ground state.", "Another structure of this formula, one built by analogy with a form of Ta₂OsB₂, in space group P4/mnc, lies 8 meV per atom below the crystal."]}, "run_times": {"this_property": ["r²SCAN single point with electric field gradients (10 atoms, 3,200 k-points): 19 s on 16 vCPUs (Intel Xeon).", "r²SCAN single point with electric field gradients (10 atoms, 1,536 k-points): 35 s on 4 vCPUs (Intel Xeon).", "r²SCAN single point (10 atoms, 720 k-points): 26 s on 4 vCPUs (Intel Xeon).", "Together these used 9.1 vCPU-minutes."]}}